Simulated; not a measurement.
{"formula": "Ni2B", "space_group": "I4/mcm", "property": "shifts of the vibrations at Γ with pressure", "method": {"name": "harmonic modes at Γ, from force constants by perturbation theory in r²SCAN, in cells with 2% less and more volume, with the shape and atoms relaxed", "program": "The DFT code, with our own scripts for the modes and their slopes", "known_error": "In our only test on a metal, Sb, the slope was nearly twice the measured one, while in 14 insulators without moments, half of 62 measured slopes, all under 10 cm⁻¹ per GPa, were met within 0.4."}, "notes": ["A Grüneisen parameter is −d ln ν/d ln V, and a slope is that times the frequency over the bulk modulus, both at zero pressure and 0 K.", "In our tests, two codes' Grüneisen parameters differed by up to 0.15 for lines above 170 cm⁻¹, and mostly by up to 0.4 for those from 90 to 150, and none under 90 was compared. For a line near 90 cm⁻¹ that pressure softens fast, they were −5.9 and −4.4.", "The k-points can move a metal's low modes far: in our tests a denser mesh raised one by half in one metal, and made a large imaginary one real in another."], "caution": "Some of these results are doubtful; see the notes after them.", "values": {"highest_mode_slope_cm-1_per_GPa": 3.5, "highest_mode_gruneisen_parameter": 1.96, "least_gruneisen_parameter_of_modes_from_50_cm-1": 1.45, "modes": [{"frequency_cm-1": 160, "symmetry": "A2g", "allowed_in": "neither Raman nor infrared", "gruneisen_parameter": 3.1, "slope_cm-1_per_GPa": 1.8, "kinetic_energy_and_motion": "Ni 79%, B 21%"}, {"frequency_cm-1": 165, "symmetry": "B1g", "allowed_in": "Raman", "gruneisen_parameter": 3.0, "slope_cm-1_per_GPa": 1.8, "kinetic_energy_and_motion": "Ni 100%"}, {"frequency_cm-1": 174, "symmetry": "B1u", "allowed_in": "neither Raman nor infrared", "gruneisen_parameter": 3.27, "slope_cm-1_per_GPa": 2.1, "kinetic_energy_and_motion": "Ni 100%"}, {"frequency_cm-1": 242, "symmetry": "Eu", "allowed_in": "infrared", "gruneisen_parameter": 1.55, "slope_cm-1_per_GPa": 1.4, "kinetic_energy_and_motion": "Ni 97%"}, {"frequency_cm-1": 286, "symmetry": "A1g", "allowed_in": "Raman", "gruneisen_parameter": 2.29, "slope_cm-1_per_GPa": 2.4, "kinetic_energy_and_motion": "Ni 100%"}, {"frequency_cm-1": 306, "symmetry": "Eg", "allowed_in": "Raman", "gruneisen_parameter": 1.45, "slope_cm-1_per_GPa": 1.6, "kinetic_energy_and_motion": "Ni 96%"}, {"frequency_cm-1": 326, "symmetry": "B2g", "allowed_in": "Raman", "gruneisen_parameter": 2.05, "slope_cm-1_per_GPa": 2.4, "kinetic_energy_and_motion": "Ni 100%"}, {"frequency_cm-1": 377, "symmetry": "A2u", "allowed_in": "infrared", "gruneisen_parameter": 1.99, "slope_cm-1_per_GPa": 2.7, "kinetic_energy_and_motion": "B 92%; stretches Ni–B"}, {"frequency_cm-1": 422, "symmetry": "A2g", "allowed_in": "neither Raman nor infrared", "gruneisen_parameter": 3.37, "slope_cm-1_per_GPa": 5.2, "kinetic_energy_and_motion": "B 79%, Ni 21%; stretches Ni–B"}, {"frequency_cm-1": 494, "symmetry": "Eu", "allowed_in": "infrared", "gruneisen_parameter": 2.13, "slope_cm-1_per_GPa": 3.8, "kinetic_energy_and_motion": "B 88%; stretches Ni–B"}, {"frequency_cm-1": 497, "symmetry": "Eg", "allowed_in": "Raman", "gruneisen_parameter": 1.96, "slope_cm-1_per_GPa": 3.5, "kinetic_energy_and_motion": "B 96%; stretches Ni–B"}], "bulk_modulus_GPa": 276, "percent_change_of_axes_for_1_percent_of_volume": {"a": 0.29, "c": 0.41}}, "measured": ["Measured: bulk modulus 236.8 GPa (powder, high-pressure X-ray diffraction)."], "structure": {"cell": {"a": 4.927, "c": 4.215}, "sites": [["Ni", "8h", 0.169, 0.669, 0], ["B", "4a", 0, 0, 0.25]], "relaxed_in": "r²SCAN", "starting_structure": "a measured one from the Crystallography Open Database"}, "ground_state": {"method": "r²SCAN", "program": "dft", "energy_above_hull_meV_per_atom": 0, "magnetic_order": "none"}, "notes_on_the_results": {"notes": ["If it's really a metal, free electrons largely hide the infrared lines.", "A separate calculation of its harmonic spectrum, by frozen waves, found no imaginary mode at its own wavevectors.", "The remaining notes are on the crystal's structure and ground state.", "Learned potentials relaxed some other structures of this formula and put them higher, and DFT didn't calculate them, so one may still be lower."]}, "run_times": {"this_property": ["r²SCAN relaxation in a fixed cell, 5 runs (6 atoms, 12×12×12 k-mesh): from 6 s (3 steps) to 9 s (1 step) on 16 vCPUs, summing to 37 s.", "r²SCAN DFPT Γ-point phonons with their ground state, 3 runs (6 atoms, 12×12×12 k-mesh): 3.3 to 4.7 min each on 16 vCPUs, summing to 12 min.", "Together these used 3.5 vCPU-hours."]}}